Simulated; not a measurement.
{"formula": "Sc3Hf2Zr", "space_group": "P2_1/m", "property": "Bader charges", "method": {"name": "r²SCAN, with Bader's analysis of the density", "program": "our DFT code", "known_error": "In our tests on over 100 crystals, our DFT code's and VASP's mean charges of an element differed by 0.01 e in the median, and by about 0.3 e at most, in perchlorates, where our DFT code's match a calculation with all the electrons."}, "notes": ["A Bader charge is not an oxidation state: in a salt it's usually smaller, and in an alloy it also counts how the atoms share the space.", "Our own script averages the atoms' charges, and gives any maximum of the density on a bond between two like atoms of a non-metal or metalloid to those atoms.", "Electrons between the atoms, as in an electride, count as an atom's unless the density has a maximum there.", "The values leave out spin–orbit coupling."], "values": {"mean_charges_e": {"Sc": 1.04, "Hf": -1.29, "Zr": -0.56}, "mean_basin_volumes_Å3": {"Sc": 15.1, "Hf": 33.4, "Zr": 28.6}}, "structure": {"cell": {"a": 6.587, "b": 5.054, "c": 8.656, "beta": 102.1}, "sites": [["Sc", "2e", 0.0214, 0.25, 0.115], ["Sc", "2e", 0.3554, 0.25, 0.4458], ["Sc", "2e", 0.6876, 0.25, 0.7818], ["Hf", "2e", 0.5283, 0.25, 0.1087], ["Hf", "2e", 0.8638, 0.25, 0.4448], ["Zr", "2e", 0.198, 0.25, 0.7758]], "relaxed_in": "r²SCAN", "starting_structure": "a calculated one from the Alexandria database"}, "ground_state": {"method": "r²SCAN", "program": "our DFT code", "energy_above_hull_meV_per_atom": 26, "magnetic_order": "none"}, "run_times": {"this_property": ["Our DFT code, r²SCAN single point with Bader charges (12 atoms, 320 k-points): 27 s on 16 vCPUs (AMD EPYC)."]}}